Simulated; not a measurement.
{"formula": "BaCa2(PO4)2", "space_group": "R-3", "property": "refractive index and optical absorption", "method": {"name": "r²SCAN by independent particles, moved to HSE06's gap, without excitons, local fields, phonons or spin–orbit coupling", "program": "dft", "known_error": "In our tests on 54 crystals with direct gaps over 1.2 eV, it missed the refractive index measured below the gap by 3% on average, while Abbe numbers were about a quarter too high, and absorption near the edge was often only half the measured."}, "notes": ["The onsets share the error of HSE06's gap. In our tests on 19 crystals other than halides to which it gave over 6 eV, HSE06 missed the measured gap, mostly an edge of absorption, by 0.65 eV on average, and was usually too narrow.", "Coordinates of k are in the reciprocal axes of the conventional cell.", "The remaining notes are on the crystal's structure and ground state.", "The gap in r²SCAN is typically 20 to 30% too narrow, by our tests."], "values": {"refractive_index_at_long_wavelengths": 1.72, "electronic_permittivity": 2.95, "refractive_index_at_589_nm": 1.73, "birefringence_at_long_wavelengths": 0.007, "birefringence_at_589_nm": 0.007, "abbe_number": 73, "onset_of_direct_absorption_at_1_per_μm_eV": 7.83, "onset_above_band_gap_eV": 0.28, "onset_of_direct_absorption_at_10_per_μm_eV": 8.08, "direct_absorption_at_589_nm_per_μm": 0, "efficiency_of_an_ideal_solar_cell_0.5_μm_thick_by_direct_absorption_percent": 0.0}, "structure": {"cell": {"a": 5.35, "c": 19.74}, "sites": [["Ba", "3a", 0, 0, 0], ["Ca", "6c", 0, 0, 0.2046], ["P", "6c", 0, 0, 0.4114], ["O", "6c", 0, 0, 0.3336], ["O", "18f", 0.0281, 0.4472, 0.2284]], "relaxed_in": "r²SCAN", "starting_structure": "a calculated one from the Open Quantum Materials Database"}, "ground_state": {"method": "r²SCAN", "program": "dft", "energy_above_hull_meV_per_atom": 40, "magnetic_order": "none"}, "notes_on_the_results": {"notes": ["Every transition is moved up by 1.32 eV, which makes the least direct gap 7.79 eV, as in HSE06. The band gap in HSE06 is 7.54 eV, and without phonons nothing is absorbed between the two.", "The transition across r²SCAN's least direct gap, at a point near k = (0.16, −0.05, 1.29), is weak: its Kane energy 2|p|²/m is 0.06 eV, as a mean over polarisations (0.00 across c and 0.17 along c). The first transition at that point whose mean Kane energy is 1 eV or more lies 0.92 eV higher.", "The polarisations' onsets lie close together: their spread, from where one reaches 1 per μm to where all do, is 0.07 eV.", "Up to 15 eV, the mean ε₂, smoothed, has peaks of 3.5 at 10.1 eV, 3.6 at 11.9 eV and 3.1 at 13.8 eV."]}, "run_times": {"this_property": ["HSE06 single point with band energies (13 atoms, 32 k-points, bands at 3 k-points): 14 s on 16 vCPUs (AMD EPYC).", "r²SCAN single point with independent-particle optics, 2 runs (13 atoms, 108 k-points): 15 s (1 k-point for the optics, 41 empty bands) and 4.9 min (55 empty bands) on 4 vCPUs (AMD EPYC).", "Together these used 24 vCPU-minutes."]}}